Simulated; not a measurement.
{"material": "amorphous Al₇₁Lu₁₄Mg₁₀La₅ oxide", "family": "amorphous high-κ oxides", "design": {"base": "Al", "second": "Mg", "second_percent": 10, "third": "Lu", "third_percent": 14, "fourth": "La", "fourth_percent": 5, "nitrogen": 0}, "nominal_atomic_percent": {"Al": 28.98, "La": 2.04, "Lu": 5.71, "Mg": 4.08, "O": 59.18}, "method": "One cell of this glass, which learned potentials quenched from the melt and DFT then relaxed. One cell's values scatter about the glass's. Springs kept the hot anions from pairing. So fast a quench leaves more disorder than a real glass has, and the composition may really crystallise or unmix. VASP then calculated the cells in r²SCAN+rVV10 at one k-point, without spin. A cell counts as relaxed if no force is over 0.15 eV/Å. A learned potential proposes how the ions follow a strain or a field, and directions in which it slides are pinned. That can leave one cell's modulus a fifth too high. The moduli are Voigt's averages, an upper bound. Neighbours are counted within 1.32 times the cation's usual distance to its three nearest anions, and their means are over the cations. The mean bond length averages each kind of bond's median. The formation energy is from the elements' crystals and molecules, whose runs had their own cutoff and k-meshes, with no correction. The electrons' responses are plain r²SCAN's. The spectrum is of independent electrons on a finer mesh, with the empty bands raised by HSE06's shift. Tauc's line is fitted where α is 30,000 to 200,000 per cm, and no gap is given where it ends well below the cells' lowest transitions. The index is at 633 nm, from ε∞ in a finite field, with that spectrum's dispersion.", "check_against_measurements": {"summary": "Against measurements on dense films and bulk glasses of oxides and oxynitrides, this method's mean error, and its root-mean-square error in a change, were: density 1% low and 5% (45 cases); Young's modulus 18% low and 21% (29 cases); index 1% high and 3% (34 cases); dielectric constant κ 3% low and 37% (76 cases); Tauc gap 13% low and 23% (31 cases, and 1 with no value). Over amorphous materials of all sorts, they were 1% high and 2% for 50 bond lengths, and 1% high and 13% for 53 coordination numbers. No formation energy or thermal conductivity was compared.", "properties": {"density": {"bar": "met", "least_change_taken_as_resolved": "12%"}, "Young's modulus": {"bar": "missed, with an error in a change of 21% (23% among films), against a bar of 11% and 64% for predicting no change", "least_change_taken_as_resolved": "26%"}, "refractive index": {"bar": "missed, with an error in a change of 4.1% among films, against a bar of 3.5% and 19% for predicting no change", "least_change_taken_as_resolved": "7%"}, "dielectric constant κ": {"bar": "missed, with an error in a change of 37% (45% among films), against a bar of 15% and 90% for predicting no change", "least_change_taken_as_resolved": "57%"}, "Tauc gap": {"bar": "missed, with an error in a change of 23%, against a bar of 9% and 39% for predicting no change", "least_change_taken_as_resolved": "26%"}, "mean bond length": {"bar": "missed, with an error in a change of 2.7% among films, against a bar of 2% and 22% for predicting no change", "least_change_taken_as_resolved": "4%"}, "mean coordination number": {"bar": "missed, with an error in a change of 13% (15% among films), against a bar of 10% and 69% for predicting no change", "least_change_taken_as_resolved": "17%"}}}, "atoms_in_the_cell": {"Al": 28, "La": 2, "Lu": 6, "Mg": 4, "O": 58}, "density_g_per_cm3": 4.565, "youngs_modulus_gpa": 143.778, "mean_coordination": 4.975, "mean_bond_length_angstrom": 1.969, "formation_energy_ev_per_atom": -3.311, "static_dielectric_constant": 10.494, "refractive_index": 1.762, "tauc_gap_ev": 5.515, "bulk_modulus_gpa": 108.292, "shear_modulus_gpa": 56.219, "electronic_dielectric_constant": 3.049, "hse06_gap_between_levels_at_gamma_ev": 4.85, "failures": [], "structure_from_the_learned_potential": {"cubic_cell_side_angstrom": 10.439, "positions_angstrom": {"Al": [[4.767, 10.235, 6.001], [10.106, 2.483, 2.996], [6.479, 4.779, 9.643], [7.415, 3.717, 2.078], [7.638, 1.782, 4.539], [4.556, 5.096, 1.649], [2.547, 8.28, 5.114], [4.83, 6.425, 4.373], [4.473, 0.397, 1.204], [7.499, 6.36, 2.78], [3.017, 1.952, 6.872], [10.125, 9.418, 0.357], [0.901, 4.181, 0.887], [1.636, 0.954, 1.409], [8.527, 0.334, 8.505], [8.961, 2.715, 7.536], [3.247, 6.041, 9.93], [3.014, 2.858, 10.204], [2.452, 0.766, 4.097], [8.535, 5.899, 7.323], [0.331, 10.365, 6.516], [6.449, 8.543, 7.607], [7.759, 0.642, 2.106], [0.443, 6.381, 5.709], [9.152, 4.463, 4.99], [9.009, 6.433, 10.286], [0.685, 7.744, 8.454], [4.529, 4.703, 7.139]], "La": [[3.058, 9.836, 8.971], [6.369, 8.477, 0.24]], "Lu": [[2.097, 4.52, 4.1], [1.251, 4.392, 8.025], [4.789, 2.739, 4.221], [10.041, 9.38, 3.354], [7.889, 8.212, 5.138], [2.623, 8.301, 2.044]], "Mg": [[5.99, 2.17, 7.603], [3.637, 7.248, 7.364], [10.238, 6.452, 2.505], [8.859, 2.429, 10.213]], "O": [[4.176, 4.928, 3.587], [0.87, 9.408, 7.895], [7.447, 7.261, 7.026], [4.211, 0.673, 4.629], [6.689, 2.431, 3.12], [9.116, 6.218, 5.53], [6.441, 2.142, 5.712], [0.616, 3.953, 2.642], [2.489, 2.617, 8.407], [9.854, 9.209, 5.523], [0.627, 4.52, 5.761], [7.94, 5.721, 9.046], [2.292, 7.47, 9.233], [1.827, 7.232, 6.364], [5.744, 4.022, 8.194], [2.624, 2.533, 3.928], [4.013, 3.537, 1.08], [9.834, 7.948, 9.732], [10.34, 6.275, 7.743], [3.207, 6.332, 1.33], [3.642, 7.628, 3.91], [4.768, 6.084, 6.089], [6.327, 9.482, 6.125], [7.346, 3.688, 0.294], [8.055, 0.227, 3.834], [10.01, 3.351, 8.785], [3.807, 1.241, 10.266], [5.108, 5.77, 10.293], [8.794, 2.234, 1.804], [6.377, 7.093, 3.944], [3.101, 0.493, 2.315], [4.416, 0.931, 7.365], [4.183, 9.129, 0.712], [8.493, 4.84, 3.259], [3.316, 5.442, 8.15], [0.5, 8.2, 1.772], [7.809, 6.861, 1.057], [0.602, 1.001, 2.887], [1.391, 2.472, 0.611], [10.14, 5.431, 0.708], [7.39, 9.492, 8.733], [2.073, 4.626, 10.084], [1.035, 6.487, 4.014], [6.204, 0.301, 1.367], [7.681, 1.919, 8.519], [3.575, 9.003, 6.37], [3.799, 3.407, 6.157], [6.257, 5.097, 2.221], [1.412, 10.026, 0.37], [8.8, 7.567, 3.325], [9.214, 2.685, 4.534], [8.776, 9.755, 1.513], [9.536, 0.481, 9.872], [9.448, 1.017, 7.055], [1.793, 9.473, 4.073], [8.438, 4.146, 6.643], [1.755, 0.98, 6.008], [5.031, 8.206, 8.552]]}}, "structure_relaxed_by_dft": {"cubic_cell_side_angstrom": 10.418, "positions_angstrom": {"Al": [[4.724, 10.207, 5.975], [10.128, 2.505, 3.01], [6.476, 4.742, 9.631], [7.446, 3.677, 2.069], [7.66, 1.749, 4.581], [4.571, 5.056, 1.641], [2.517, 8.225, 5.075], [4.832, 6.415, 4.371], [4.47, 0.434, 1.192], [7.496, 6.318, 2.776], [2.997, 1.964, 6.829], [10.092, 9.403, 0.362], [0.911, 4.189, 0.887], [1.639, 0.969, 1.403], [8.499, 0.32, 8.479], [8.924, 2.702, 7.51], [3.256, 6.03, 9.915], [3.0, 2.862, 10.163], [2.428, 0.779, 4.072], [8.485, 5.887, 7.305], [0.329, 10.33, 6.511], [6.4, 8.519, 7.605], [7.733, 0.683, 2.146], [0.402, 6.426, 5.699], [9.149, 4.453, 4.992], [8.977, 6.415, 10.261], [0.661, 7.733, 8.47], [4.533, 4.696, 7.129]], "La": [[3.043, 9.822, 8.947], [6.375, 8.492, 0.276]], "Lu": [[2.12, 4.569, 4.104], [1.235, 4.414, 7.981], [4.798, 2.731, 4.181], [10.029, 9.356, 3.346], [7.85, 8.214, 5.121], [2.609, 8.284, 2.013]], "Mg": [[5.961, 2.15, 7.591], [3.619, 7.232, 7.347], [10.227, 6.451, 2.489], [8.874, 2.401, 10.185]], "O": [[4.207, 4.915, 3.587], [0.864, 9.384, 7.893], [7.397, 7.245, 7.018], [4.19, 0.682, 4.609], [6.747, 2.349, 3.098], [9.062, 6.213, 5.517], [6.429, 2.164, 5.701], [0.638, 3.986, 2.64], [2.474, 2.625, 8.369], [9.882, 9.119, 5.532], [0.597, 4.544, 5.726], [7.92, 5.688, 9.027], [2.262, 7.447, 9.243], [1.842, 7.171, 6.354], [5.735, 4.0, 8.185], [2.596, 2.554, 3.958], [3.998, 3.492, 1.101], [9.778, 7.937, 9.716], [10.291, 6.29, 7.717], [3.207, 6.296, 1.344], [3.645, 7.599, 3.887], [4.767, 6.08, 6.083], [6.286, 9.47, 6.126], [7.352, 3.646, 0.29], [8.07, 0.192, 3.871], [9.989, 3.337, 8.741], [3.793, 1.244, 10.216], [5.104, 5.721, 10.291], [8.836, 2.241, 1.804], [6.367, 7.076, 3.913], [3.109, 0.551, 2.302], [4.385, 0.928, 7.33], [4.184, 9.133, 0.721], [8.494, 4.805, 3.264], [3.324, 5.435, 8.143], [0.473, 8.178, 1.731], [7.773, 6.827, 1.053], [0.631, 1.013, 2.906], [1.368, 2.479, 0.597], [10.112, 5.415, 0.7], [7.352, 9.471, 8.721], [2.079, 4.62, 10.065], [1.034, 6.559, 4.013], [6.198, 0.305, 1.374], [7.657, 1.903, 8.5], [3.54, 8.972, 6.334], [3.799, 3.418, 6.133], [6.269, 5.031, 2.228], [1.406, 10.01, 0.386], [8.78, 7.541, 3.305], [9.226, 2.67, 4.544], [8.756, 9.78, 1.524], [9.523, 0.475, 9.834], [9.4, 0.996, 7.008], [1.807, 9.452, 4.032], [8.404, 4.141, 6.63], [1.735, 0.965, 5.989], [4.981, 8.193, 8.549]]}}, "run_times": ["melt and quench on the learned potential PET-MAD-S 1.6 (with VASP's single points, to correct its pressure), 6 runs (98 to 103 atoms): 2,829 to 4,994 s each on 4 vCPUs (Intel Xeon).", "r²SCAN+rVV10 relaxation in VASP, 6 runs (98 to 103 atoms): 415 to 2,533 s each on 16 vCPUs (AMD EPYC, Intel Xeon).", "r²SCAN response to a field in VASP, 4 runs (98 to 103 atoms): 1,729 to 5,427 s each on 16 vCPUs (AMD EPYC).", "r²SCAN+rVV10 force constants in VASP, 4 runs (98 to 103 atoms): 649 to 817 s each on 16 vCPUs (AMD EPYC, Intel Xeon).", "r²SCAN+rVV10 elastic constants in VASP, 6 runs (98 to 103 atoms): 1,026 to 1,837 s each on 16 vCPUs (AMD EPYC).", "HSE06 levels in VASP, 4 runs (98 to 103 atoms): 223 to 255 s each on 16 vCPUs (AMD EPYC).", "r²SCAN optical spectrum in VASP, 4 runs (98 to 103 atoms): 717 to 834 s each on 16 vCPUs (AMD EPYC, Intel Xeon)."]}